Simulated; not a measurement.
{"formula": "URh2Ge2", "space_group": "I4/mmm", "property": "relaxed structure and formation energy", "method": {"name": "r²SCAN", "program": "dft", "known_error": "On compounds of Pa to Cm in our tests, with or without rVV10, it missed over 50 measured formation enthalpies by 0.07 to 0.08 eV per atom and 147 volumes by 2.2% on average. Its competing phases and elements may have used any of our builds. Put on one zero, their energies agreed within 0.13 meV per atom in nine of ten, but about one magnetic run in fifty ended in another state."}, "notes": ["A learned potential took the relaxation's first steps, and DFT finished it. No distortion of lower symmetry was looked for, except any that an order of spins or orbitals brings, so the crystal may be unstable against one.", "The values with spin–orbit coupling rest on a further run, with no atom moved and the spins started along c. All the others leave it out. With Pa to Cm we haven't tested the coupling's effect on the formation energy against measurement, and it can differ much between functionals and between programs.", "The hull is built from a list of measured and predicted phases of these elements, in the same method. Most of those were relaxed by a learned potential and then loosely by DFT, which in a few left the potential's cell as it was.", "In our tests the cohesive energies of 22 transition metals missed by 0.4 eV per atom on average, and a compound carries its elements' errors in proportion.", "In our tests the cohesive energies of Th to Cm missed by up to 1 eV per atom.", "The states at the Fermi level are averaged over about 0.1 eV.", "The formation energy is relative to α-U, fcc Rh and diamond Ge.", "A partly filled 5f shell has several states in r²SCAN, and a calculation can end in one that is up to 0.1 eV per atom above the lowest, with another gap and another ranking of the magnetic orders. In our tests, r²SCAN's volumes for metals with moments on uranium ran from 4% too small to 7% too large.", "The moments on uranium are the spins alone, without the orbital moment, which opposes the spin and is usually as large or larger. The real moments on uranium, and their order, may be quite different, and in many such metals they vanish.", "Uranium has no stable isotope, so this crystal is radioactive.", "DFT can miss strong correlation in the 5f bands of uranium, so the real states at the Fermi level may be quite different.", "r²SCAN can give a metal moments that are too large, or that the real one lacks, and can choose the wrong order."], "values": {"formation_energy_eV_per_atom": -0.725, "energy_above_hull_meV_per_atom": 0, "cohesive_energy_eV_per_atom": 5.55, "band_gap_eV": 0.0, "states_at_fermi_level_per_eV_per_atom": 0.71, "unenhanced_sommerfeld_coefficient_mJ_per_K2_per_mol_of_atoms": 1.68, "density_g_per_cm3": 11.06, "volume_Å3_per_atom": 17.69, "magnetic_order": "antiferromagnetic", "kind_of_order_is_decided_in_this_method": true, "net_moment_μB_per_formula_unit": 0.0, "formation_energy_with_spin_orbit_eV_per_atom": -0.722, "band_gap_with_spin_orbit_eV": 0.0, "states_at_fermi_level_with_spin_orbit_per_eV_per_atom": 0.78, "dimensions_of_bonding": 3, "is_polar": false, "nearest_neighbours_Å": {"Rh–Ge": 2.46, "U–Ge": 3.19}, "neighbours": {"U": "8 Ge at 3.19 Å and 8 Rh at 3.30 Å", "Rh": "4 Ge at 2.46 Å, 4 Rh at 2.94 Å and 4 U at 3.30 Å", "Ge": "4 Rh at 2.46 Å, 1 Ge at 2.49 Å and 4 U at 3.19 Å"}, "lowest_mixture_of_other_formulas": [{"formula": "U3Rh4Ge4", "space_group": "Immm", "share_of_atoms": 0.367, "formation_energy_eV_per_atom": -0.724, "structure_is_from": "Alexandria"}, {"formula": "URh6Ge4", "space_group": "P-6m2", "share_of_atoms": 0.367, "formation_energy_eV_per_atom": -0.692, "structure_is_from": "Alexandria"}, {"formula": "URhGe2", "space_group": "Immm", "share_of_atoms": 0.267, "formation_energy_eV_per_atom": -0.644, "structure_is_from": "the Materials Project"}], "energy_above_that_mixture_meV_per_atom": -34}, "measured": ["Measured on URh2Ge2 (phase not stated): Sommerfeld coefficient 61 mJ/(K²·mol of atoms).", "Measured on URh2Ge2 (phase not stated): band gap 0 eV (a metal, no gap)."], "structure": {"cell": {"a": 4.153, "c": 10.256}, "sites": [["U", "2a", 0, 0, 0], ["Rh", "4d", 0, 0.5, 0.25], ["Ge", "4e", 0, 0, 0.3785]], "relaxed_in": "r²SCAN", "before_relaxation": {"source": "a calculated one from the Materials Project", "space_group": "I4/mmm", "cell": {"a": 4.105, "c": 10.48}, "sites": [["U", "2a", 0, 0, 0], ["Rh", "4d", 0, 0.5, 0.25], ["Ge", "4e", 0, 0, 0.3822]]}}, "notes_on_the_results": {"notes": ["Another structure of this formula, one from the Materials Project in space group P4/nmm, lies 11 meV per atom above the crystal.", "The relaxed crystal is itself among the listed phases, one from the Materials Project, and the Materials Project or the COD lists a sample in its space group."]}, "run_times": {"relaxation_and_ground_state": ["r²SCAN single point, 6 runs (spin-polarised): from 15 s (5 atoms, 128 k-points) to 65 s (10 atoms, 256 k-points, light settings) on 4 vCPUs (AMD EPYC), summing to 3.9 min.", "r²SCAN single point, 6 runs (10 atoms, spin-polarised): from 46 s (288 k-points, light settings) to 5.3 min (560 k-points) on 16 vCPUs (AMD EPYC), summing to 16 min.", "r²SCAN relaxation, 7 runs (spin-polarised): from 47 s (5 atoms, 512 k-points, 5 steps) to 8.4 min (10 atoms, 560 k-points, 6 steps) on 16 vCPUs (AMD EPYC), summing to 23 min.", "r²SCAN single point (5 atoms, 512 k-points, light settings): 8 s on 4 vCPUs (AMD EPYC).", "r²SCAN single point (10 atoms, 256 k-points, spin-polarised, light settings): 83 s on 16 vCPUs (AMD EPYC).", "r²SCAN single point with band energies (10 atoms, 560 k-points, bands at 207 k-points, spin-polarised): 76 s on 16 vCPUs (AMD EPYC).", "r²SCAN single point with density of states (10 atoms, 5×5×5 k-mesh, 10×10×10 k-mesh for the density of states, spin-polarised): 38 s on 16 vCPUs (AMD EPYC).", "r²SCAN+SOC single point with density of states (10 atoms, 5×5×5 k-mesh, 10×10×10 k-mesh for the density of states): 3.9 min on 16 vCPUs (AMD EPYC).", "Together these used 13 vCPU-hours."]}}